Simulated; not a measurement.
{"formula": "Mo2IrPd", "space_group": "Pmm2", "property": "Mössbauer parameters", "of": {"nucleus": "193Ir"}, "method": {"name": "r²SCAN", "program": "dft", "known_error": "These runs use's own PAW data, which differ from the ground state's."}, "notes": ["Spin–orbit coupling is left out, which can move the gradients at and beside Ir. In our tests it moved some heavy elements' by next to nothing, and Bi's in Bi₂Se₃ by over half."], "values": {"sites": {"Ir": {"isomer_shift_mm_per_s": 1.16, "quadrupole_splitting_mm_per_s": 0.62, "Vzz_1e21_V_per_m2": 3.96, "asymmetry": 0.26, "Vzz_axis": "along c"}}}, "structure": {"cell": {"a": 2.747, "b": 4.435, "c": 4.864}, "sites": [["Mo", "1a", 0, 0, 0], ["Mo", "1b", 0, 0.5, 0.3355], ["Ir", "1c", 0.5, 0, 0.5], ["Pd", "1d", 0.5, 0.5, 0.8374]], "relaxed_in": "r²SCAN", "starting_structure": "a calculated one from the Open Quantum Materials Database"}, "ground_state": {"method": "r²SCAN", "program": "dft", "energy_above_hull_meV_per_atom": 41, "magnetic_order": "none"}, "notes_on_the_results": {"notes": ["The parameters are for atoms at rest. Velocities are for the γ ray of 73 keV. The splitting has the sign of eQVzz, for the ground level's tabulated quadrupole moment Q of +751 mb (Stone, IAEA, INDC(NDS)-0833, 2021).", "By Löwdin's projections in the DFT code, Ir's d orbitals hold 7.86 electrons, and dxy + dx²−y² − (dxz + dyz)/2 − dz² is 0.00, with z along the axis of Vzz. These counts move charge from anions to cations, so they compare only between sites with like neighbours, and to about 0.03 electron. A positive imbalance makes Vzz more positive, but uneven p orbitals, which aren't counted, often outweigh it.", "The isomer shift is against Ir metal, from the density at the nucleus by a straight line that is fitted to the measured shifts of 7 sites. So few sites make the known error itself unsure, and five of them are complex ions, which we calculated in salts of our own choice."]}, "run_times": {"this_property": ["r²SCAN single point with electric field gradients (4 atoms, 16,704 k-points): 67 s on 16 vCPUs (Intel Xeon).", "r²SCAN single point with electric field gradients on a coarser k-mesh as a check (4 atoms, 6,552 k-points): 2.2 min on 4 vCPUs (Intel Xeon).", "r²SCAN single point (4 atoms, 3,520 k-points): 53 s on 4 vCPUs (AMD EPYC).", "Together these used 30 vCPU-minutes."]}}